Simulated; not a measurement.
{"formula": "CsCuZrS3", "space_group": "Cmcm", "property": "band gap under pressure", "method": {"name": "r²SCAN, from cells of slightly less and more volume with the shape and atoms relaxed, at 0 K", "program": "dft", "known_error": "In our tests of r²SCAN on nine mostly stiff crystals without moments, the gap's dE/d ln V was on average 1.0 eV from the measured one and its dE/dP 7 meV per GPa, though a soft crystal's error per GPa can be many times that."}, "notes": ["The remaining notes are on the crystal's structure and ground state.", "r²SCAN puts Cu's and Ag's filled d levels too high, so such a compound's gap is typically 0.6 to 1.1 eV too narrow, and can close."], "caution": "Some of these results are doubtful; see the notes after them.", "values": {"gap_slope_with_pressure_meV_per_GPa": -10.0, "gap_slope_with_log_volume_eV": 0.41, "least_direct_gap_slope_with_log_volume_eV": 0.41, "hydrostatic_bulk_modulus_GPa": 40.8}, "structure": {"cell": {"a": 3.786, "b": 15.514, "c": 9.86}, "sites": [["Cs", "4c", 0, 0.258, 0.25], ["Cu", "4c", 0, 0.5338, 0.25], ["Zr", "4a", 0, 0, 0], ["S", "4c", 0, 0.9459, 0.25], ["S", "8f", 0, 0.3901, 0.5521]], "relaxed_in": "r²SCAN", "starting_structure": "a calculated one from the Alexandria database"}, "ground_state": {"method": "r²SCAN", "program": "dft", "energy_above_hull_meV_per_atom": 0, "band_gap_eV": 0.87, "magnetic_order": "none"}, "notes_on_the_results": {"notes": ["With 2% less and more volume (steps of 0.02 in ln V), and the shape and atoms relaxed, the pressure changes by +0.85 and −0.78 GPa, which is a bulk modulus of 40.8 GPa. Each 1% of volume changes a by 0.24%, b by 0.57% and c by 0.19%.", "The r²SCAN gap changes by −8 meV when squeezed and by +8 meV when stretched, so dE/d ln V is 0.41 eV and dE/dP is −10.0 meV per GPa.", "The gap stays direct, so the least direct gap has nearly the same slope.", "A slope of under 1 eV in the volume is within the method's error, so even its sign is unsure."]}, "run_times": {"this_property": ["r²SCAN relaxation in a fixed cell, 6 runs (12 atoms, 144 k-points): from 5 s (1 step) to 25 s (4 steps) on 16 vCPUs, summing to 96 s.", "r²SCAN single point with band energies, 3 runs (12 atoms, 80 k-points, bands at 54 k-points): 5 to 7 s each on 16 vCPUs, summing to 17 s.", "Together these used 30 vCPU-minutes."]}}